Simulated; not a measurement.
{"formula": "BaTiO3", "space_group": "P2_1/m", "property": "Seebeck coefficient against doping and temperature", "of": {"carriers": "electrons"}, "method": {"name": "Boltzmann equation at a constant relaxation time, on HSE06's bands with spin–orbit coupling, as our own script fitted them to its levels and r²SCAN's", "program": "The DFT code and BoltzTraP2 26.3.1", "known_error": "In our only tests with gaps over 1 eV in r²SCAN, on three oxides and TiCoSb, whose gaps reach 2.2 eV, it fell short of all 14 measured coefficients, typically by a third."}, "notes": ["BoltzTraP2 interpolated the bands from 223 k-points that symmetry leaves distinct, and misses further points near the edges by about 1 meV.", "Each mass is that of one parabolic band with as many electrons and the same conductivity or Seebeck coefficient.", "The values without an axis are for grains of all orientations side by side. In so low a symmetry the axes are the conductivity's principal ones, which are found anew at each doping and temperature.", "While one sign of carrier conducts, the coefficient depends on how the relaxation time changes with energy, and not on its length. The second set of values has scattering in proportion to the density of states, which in doped crystals missed measurements by more, nearly always falling short, and sometimes had the wrong sign.", "Doping only moves the Fermi level in the static crystal's bands, which is crude at 10²¹ per cm³. Phonon drag and polarons are left out, and whether the crystal can be so doped or so heated isn't calculated.", "The remaining notes are on the crystal's structure and ground state.", "The crystal lies 74 meV per atom above another structure of this formula, a measured one (COD 9016624) in space group R3m.", "In a wide-gap oxide of Ti, V, Nb, Ta, Mo or W, the gap in r²SCAN is typically 0 to 15% below the measured edge of absorption, by our tests."], "structure": {"cell": {"a": 5.666, "b": 5.338, "c": 6.727, "beta": 109.06}, "sites": [["Ba", "2e", 0.0494, 0.25, 0.252], ["Ti", "2e", 0.4199, 0.25, 0.9082], ["O", "2e", 0.183, 0.25, 0.6616], ["O", "4f", 0.3151, 0.5022, 0.0636]], "relaxed_in": "r²SCAN", "starting_structure": "a calculated one from the Alexandria database"}, "values": {"net_doping_per_cm3": [1e+18, 1e+19, 1e+20, 1e+21], "seebeck_coefficient_microvolt_per_K": {"300 K": [-444, -250, -96, -58], "600 K": [-575, -379, -206, -104], "900 K": [-673, -476, -289, -142]}, "seebeck_coefficient_with_scattering_by_density_of_states_microvolt_per_K": {"300 K": [-395, -202, -28, 45], "600 K": [-486, -289, -101, 32], "900 K": [-560, -362, -168, -11]}, "seebeck_coefficient_by_axis_microvolt_per_K": {"best conducting": {"300 K": [-439, -243, -77, -86], "600 K": [-624, -428, -257, -133], "900 K": [-719, -522, -331, -165]}, "second": {"300 K": [-456, -263, -126, 6], "600 K": [-538, -342, -160, -42], "900 K": [-621, -424, -234, -96]}, "third": {"300 K": [-437, -242, -82, -13], "600 K": [-545, -348, -169, -50], "900 K": [-628, -430, -241, -94]}}, "conductivity_over_relaxation_time_1e18_per_ohm_m_s": {"300 K": [0.042, 0.42, 3.6, 14], "600 K": [0.028, 0.28, 2.4, 12], "900 K": [0.018, 0.17, 1.6, 11]}, "conductivity_over_relaxation_time_by_axis_1e18_per_ohm_m_s": {"best conducting": {"300 K": [0.055, 0.54, 4.3, 28], "600 K": [0.035, 0.34, 3.3, 25], "900 K": [0.027, 0.27, 2.7, 22]}, "second": {"300 K": [0.041, 0.41, 4.0, 8.3], "600 K": [0.031, 0.31, 2.4, 7.3], "900 K": [0.016, 0.16, 1.4, 6.4]}, "third": {"300 K": [0.031, 0.3, 2.4, 5.9], "600 K": [0.018, 0.17, 1.4, 4.9], "900 K": [0.0094, 0.092, 0.82, 4.1]}}, "fermi_level_above_the_conduction_band_bottom_eV": {"300 K": [-0.07, 0.0, 0.1, 0.23], "600 K": [-0.21, -0.09, 0.04, 0.21], "900 K": [-0.41, -0.23, -0.04, 0.17]}, "conductivity_mass_in_electron_masses": {"300 K": [0.67, 0.67, 0.79, 2.0], "600 K": [1.0, 1.0, 1.2, 2.3], "900 K": [1.6, 1.6, 1.7, 2.6]}, "seebeck_mass_in_electron_masses": {"300 K": [0.68, 0.68, 0.74, 2.0], "600 K": [0.94, 0.95, 1.1, 1.9], "900 K": [1.3, 1.4, 1.4, 1.9]}, "highest_power_factor_over_relaxation_time_1e10_W_per_m_K2_s": {"300 K": 4.9, "600 K": 14, "900 K": 22}, "doping_at_that_power_factor_per_cm3": {"300 K": 7e+20, "600 K": 8e+20, "900 K": 1e+21}, "seebeck_coefficient_at_that_power_factor_microvolt_per_K": {"300 K": -65, "600 K": -113, "900 K": -145}, "with_a_coefficient_of_at_least_100_microvolt_per_K": {"highest_power_factor_over_relaxation_time_1e10_W_per_m_K2_s": {"300 K": 3.4}, "doping_at_that_power_factor_per_cm3": {"300 K": 4e+19}, "seebeck_coefficient_at_that_power_factor_microvolt_per_K": {"300 K": -137}}, "gap_of_these_bands_eV": 5.27}, "ground_state": {"method": "r²SCAN", "program": "dft", "energy_above_hull_meV_per_atom": 74, "magnetic_order": "none"}, "notes_on_the_results": {"notes": ["The bands are r²SCAN's, corrected by a fit to HSE06's own levels at 76 k-points. Near the edges the fit misses a point that is left out of it by about 10 meV, on average.", "The bands have a gap of 5.27 eV, against a gap of 4.20 eV in r²SCAN with spin–orbit coupling.", "Within 0.3 eV of their bottom, the conduction bands have minima at Γ (one valley) and at the zone-boundary point k = (0.5, 0, 0) (one valley, 0.16 eV higher). Here k is in the reciprocal axes of the conventional cell. Valleys with a barrier of under 15 meV between them count as one.", "The highest power factor is sought among the dopings of 10¹⁷ to 10²¹ per cm³ that give the coefficient the carriers' own sign, and leave the Fermi level within 0.5 eV of the gap. At 300 K its coefficient is under 100 μV/K in size, so the carriers' own conduction of heat would leave a poor thermoelectric."]}, "run_times": {"this_property": ["r²SCAN+SOC single point with band energies, 5 runs (10 atoms, 60 k-points): from 8 s (bands at 4 k-points) to 49 s (bands at 148 k-points) on 16 vCPUs, summing to 1.7 min.", "Gaussian-process model of a hybrid's correction to the bands, 4 runs: 1 to 3 s each on 4 vCPUs (AMD EPYC), summing to 8 s.", "HSE06+SOC single point with band energies, 3 runs (10 atoms, 24 k-points, light settings): from 73 s (bands at 20 k-points) to 3.1 min (bands at 25 k-points) on 16 vCPUs, summing to 6.3 min.", "BoltzTraP2, band interpolation and Boltzmann transport (10 atoms, 11 bands, 223 irreducible k-points): 10 s on 4 vCPUs (AMD EPYC).", "BoltzTraP2, band interpolation and search for valleys (10 atoms, 11 bands, 223 irreducible k-points): 5 s on 4 vCPUs (AMD EPYC).", "Together these used 2.2 vCPU-hours."]}}